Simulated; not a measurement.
{"formula": "Sc3Cu3Bi4", "space_group": "I-43d", "property": "band gap", "method": {"name": "HSE06, without phonons or spin–orbit coupling, but for the values that name the coupling", "program": "dft", "known_error": "In our tests on 56 compounds of Tl, Pb or Bi, HSE06 without spin–orbit coupling missed the measured gap by 0.5 eV on average, and was usually too wide."}, "notes": ["HSE06's band edges were sought on its k-mesh, at points where the ground state's bands lie at or near their edges, and where its own levels pointed to a narrower gap. So a place that symmetry doesn't fix is usually taken from those bands, and is only rough.", "The change that spin–orbit coupling makes to the gap is from HSE06 made self-consistent with it.", "The gap with the coupling is the one to compare with measurement.", "In our tests on 16 gaps under 4 eV, HSE06 with the coupling was 0.2 eV narrower than measured on average, and it can be 1 eV narrower in an ionic crystal.", "Coordinates of k are in the reciprocal axes of the conventional cell.", "The remaining notes are on the crystal's structure and ground state.", "The ground state's band edges weren't searched for again with spin–orbit coupling, so its gap with that may be too wide. The ground state's two gaps alone don't show whether spin–orbit coupling has inverted the bands."], "caution": "Some of these results are doubtful; see the notes after them.", "structure": {"cell": {"a": 9.523}, "sites": [["Sc", "12a", 0.375, 0, 0.25], ["Cu", "12b", 0.875, 0, 0.25], ["Bi", "16c", 0.082, 0.082, 0.082]], "relaxed_in": "r²SCAN", "starting_structure": "a calculated one from the Alexandria database"}, "values": {"band_gap_eV": 0.59, "gap_type": "indirect", "valence_top_at": "near k = (0.24, 0.05, 0)", "conduction_bottom_at": "Γ", "least_direct_gap_eV": 0.7, "least_direct_gap_at": "Γ", "band_gap_with_spin_orbit_eV": 0.35, "least_direct_gap_with_spin_orbit_eV": 0.46}, "ground_state": {"method": "r²SCAN", "program": "dft", "energy_above_hull_meV_per_atom": 132, "band_gap_eV": 0.42, "band_gap_with_spin_orbit_eV": 0.24, "magnetic_order": "none"}, "notes_on_the_results": {"notes": ["At their nearest, the two edges' k-points lie 0.16 Å⁻¹ apart.", "In so narrow a gap the coupling may have inverted the bands, which this calculation doesn't check."]}, "run_times": {"this_property": ["HSE06 single point with band energies, 2 runs (20 atoms): 28 s (32 k-points, bands at 1 k-point) and 71 s (3×3×3 k-mesh, bands at 2 k-points) on 16 vCPUs.", "HSE06+SOC single point with band energies, 4 runs (20 atoms, 3×3×3 k-mesh): from 8.1 min (bands at 1 k-point) to 19 min (bands at 18 k-points) on 32 vCPUs, summing to 61 min.", "Together these used 33 vCPU-hours."]}}